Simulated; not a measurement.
{"formula": "MgNb2Co3Sb3", "space_group": "Cc", "property": "band gap under pressure", "method": {"name": "r²SCAN, from cells of slightly less and more volume with the shape and atoms relaxed, at 0 K", "program": "dft", "known_error": "In our tests of r²SCAN on nine mostly stiff crystals without moments, the gap's dE/d ln V was on average 1.0 eV from the measured one and its dE/dP 7 meV per GPa, though a soft crystal's error per GPa can be many times that."}, "notes": ["The slopes leave out spin–orbit coupling, which can change them."], "caution": "Some of these results are doubtful; see the notes after them.", "values": {"gap_slope_with_pressure_meV_per_GPa": 4.0, "gap_slope_with_log_volume_eV": -0.58, "least_direct_gap_slope_with_log_volume_eV": -0.66, "hydrostatic_bulk_modulus_GPa": 146}, "structure": {"cell": {"a": 7.275, "b": 12.602, "c": 7.273, "beta": 109.48}, "sites": [["Mg", "4a", 0, 0.0851, 0], ["Nb", "4a", 0.0005, 0.251, 0.5056], ["Nb", "4a", 0.0061, 0.4167, 0.0054], ["Co", "4a", 0.364, 0.4067, 0.1144], ["Co", "4a", 0.3718, 0.2411, 0.6361], ["Co", "4a", 0.3947, 0.0834, 0.1361], ["Sb", "4a", 0.2441, 0.0792, 0.755], ["Sb", "4a", 0.2502, 0.2475, 0.2569], ["Sb", "4a", 0.2619, 0.4189, 0.7494]], "relaxed_in": "r²SCAN", "starting_structure": "a calculated one from the Open Quantum Materials Database"}, "ground_state": {"method": "r²SCAN", "program": "dft", "energy_above_hull_meV_per_atom": 0, "band_gap_eV": 1.1, "band_gap_with_spin_orbit_eV": 1.1, "magnetic_order": "none"}, "notes_on_the_results": {"notes": ["With 2% less and more volume (steps of 0.02 in ln V), and the shape and atoms relaxed, the pressure changes by +3.06 and −2.79 GPa, which is a bulk modulus of 146 GPa. Each 1% of volume changes a by 0.34%, b by 0.33% and c by 0.33%, and the angles too.", "The r²SCAN gap changes by +12 meV when squeezed and by −11 meV when stretched, so dE/d ln V is −0.58 eV and dE/dP is 4.0 meV per GPa.", "The least direct gap changes by +13 meV when squeezed and by −13 meV when stretched, so its dE/d ln V is −0.66 eV and its dE/dP is 4.5 meV per GPa.", "A slope of under 1 eV in the volume is within the method's error, so even its sign is unsure.", "The remaining notes are on the crystal's structure and ground state.", "Without spin–orbit coupling, a narrow gap in r²SCAN of a compound of Sb, Te, Hg or Tl can be too wide as well as too narrow."]}, "run_times": {"this_property": ["r²SCAN relaxation in a fixed cell, 7 runs (18 atoms, 5×5×5 k-mesh): from 36 s (3 steps) to 1.8 min (4 steps) on 16 vCPUs, summing to 7.3 min.", "r²SCAN single point with band energies, 2 runs (18 atoms, 36 k-points, bands at 27 k-points): 66 to 84 s each on 4 vCPUs (Intel Xeon).", "r²SCAN single point with band energies (18 atoms, 36 k-points, bands at 27 k-points): 23 s on 16 vCPUs (Intel Xeon).", "Together these used 2.2 vCPU-hours."]}}